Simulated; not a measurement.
{"step": "MoI4* → MoI3* + I*", "covered_by": "Mo*, 24 in the cell, or 19.4 a nm²", "face": "tetragonal MoSi₂(112)", "about": "Part of a network of reactions for the thermal atomic layer deposition of MoSi2 on itself. The slab was cut from the crystal at rev-vdW-DF2's lattice (a = 3.215, c = 7.867 Å), and is 8.3 Å thick, with its lowest 57% of atoms held and Si outermost. In rev-vdW-DF2 it had the lowest surface energy of 19 endings of 9 low-index faces that aren't polar, each in its smallest cell, at chemical potentials midway between those of the film's equilibria with its two neighbouring solids. In rev-vdW-DF2's tests of this slab with Cl, CO and an adatom, a finer k-mesh than the energies' moved an energy of adsorption by up to 0.02 eV (1.8%), a wider cell (where the site was the same) by 0.03 eV (2.3%), and more held layers by 0.09 eV (7.4%), where the percentages are of those energies' mean size. Its outer atoms shift off their symmetric places, in patterns that lie within 0.02 eV a cell of one another. The film is taken to be this form of the crystal, though it may grow in another, or be amorphous.", "method": "Plane-wave PAW DFT in our DFT code. rev-vdW-DF2 made the structures and vibrations, from starts that learned potentials proposed, and r²SCAN+rVV10, optB88-vdW and RPBE are single points on those structures. optB88-vdW is close kin to rev-vdW-DF2, so their agreement shows little. RPBE has no dispersion, so it binds large fragments too weakly, to the slab and to each other. A star marks what is adsorbed. Energies are electronic, with no zero-point energy unless they say so. PET-MAD ran with D3 dispersion. The slab is Mo24Si60, with its lowest 48 atoms held, in a cell of 1.24 nm² by 27.5 Å, with a dipole correction. Its k-mesh is 2×2 shifted for structures and 3×3 for energies, which are extrapolated from a Gaussian smearing of 0.2 eV. Each energy had a search for lower electronic states. rev-vdW-DF2's also tested for a magnet, and the other methods have spin only where it found one. In a bond or a structure the slab's atoms are marked (s) and the layer's (l), and z is from the slab's highest atom under the layer alone. Atoms count as bonded within 1.22 times the sum of their covalent radii plus 0.1 Å, and hollows of different stacking aren't told apart. Wavenumbers are with the slab held still, so by the reduced mass the stretch of a bond to one of its atoms is too low, by up to about half where that atom is much the lighter. The layer is held still too, so the stretch of a heavy atom's bond to one of its light atoms can be several times too low. The layer serves as the surface. Its atoms stay near their places in the lowest arrangement found in which all touch the slab, and none of the slab's moves by over about 1.8 Å. Each energy is taken against that layer alone. Whatever the equation names is added to the whole layer. Whether such a layer would form, or last at a process's temperature, isn't tested here. Each reactant and product is at its lowest found, in a cell of its own with the whole layer.", "the_layer_alone_in_rev-vdW-DF2": {"copies_by_their_bonds": {"Mo to 1 Si": 9, "Mo to 2 Mo and 5 Si": 6, "Mo to 1 Mo and 2 Si": 3, "Mo to 1 Mo and 3 Si": 3, "Mo to 2 Si": 3}, "contacts_of_bonding_length_between_copies": {"Mo–Mo": 73}}, "search": "The learned potential PET-MAD began 18 scans and 40 guesses with the bonds half made, and refined the lowest. DFT tried 4 of its lowest paths, and a lower one may exist. Moves between sites are taken to be faster than the step.", "known_errors": ["Against 15 barriers of small molecules on Ru, Rh, Ir and NiAl, derived from measurements (three are those of functionals that match molecular beams, one of them RPBE), the mean absolute error was 0.41 eV (46% of the mean size) in rev-vdW-DF2, 0.50 (55%) in r²SCAN+rVV10, 0.35 (39%) in optB88-vdW and 0.16 (18%) in RPBE. On average rev-vdW-DF2 put the 7 from the gas 0.56 eV (77%) too low, the 5 splittings on the surface 0.29 eV (31%) too low and the 3 recombinations 0.28 eV (22%) too high. In rev-vdW-DF2, 29 differences between them of over 0.2 eV (0.87 on average) were 58% off, and 86% had the right sign. So rev-vdW-DF2 missed our pass mark (0.2 eV and 25%, with differences under 50% off and 85% right in sign). RPBE met it. Trends between faces are barely tested. No measured case had a halogen, a precursor or a large ligand, or was on Mo or a silicide.", "In all 26 whole reactions that were checked against tabulated enthalpies (of metal halides, carbonyls and RuO₄), all four methods put the way from the gaseous precursor to the film too far uphill, by a mean 1.6 to 1.9 eV a molecule (47% to 57% of the mean size). Their spread doesn't show this error, and how it's shared among the steps is unknown.", "That check is of clean faces. Among spectators only two values were checked, water's binding among O on Ru and CO's barrier to burning among O on Rh (with 0.44 of a layer, against the measured 0.5), and the mean absolute error was 0.18 eV (20% of the mean size) in rev-vdW-DF2, 0.33 (37%) in r²SCAN+rVV10, 0.18 (21%) in optB88-vdW and 0.27 (30%) in RPBE. These are too few for a pass.", "A lower arrangement may exist. A fragment that is no step's reactant has seldom had such a start.", "Of 161 random states and tops on covered faces, a search twice as long from another seed found one lower by over 0.1 eV for 29 (18%), by 1.12 eV at most, and only a higher one for 25. It found one for 1 of the 2 that had none.", "In 14 random cases with no spin in the narrower cells, VASP's r²SCAN+rVV10 gave the saddles' heights over their two ends within 0.008 eV of this program's on average (1.0% of their mean size), and 0.04 eV at worst."], "outcome": "On the lowest proposed path DFT couldn't converge this step's saddle, so the barrier is only an estimate, which may be too high or too low. The top is no stationary point: DFT relaxed it with its reacting coordinates held where PET-MAD's path was highest, and with springs on any other bond within the adsorbate that was about to part. ", "in_rev-vdW-DF2": {"apart": {"MoI4*": "Mo to 3 Mo; I to 3 Mo; I to 1 Mo; I to 2 Mo (×2)", "I*": "I to 3 Mo"}, "at_the_top": {"bonds_to_the_slab_Å": {"Mo1–Mo(l)": [2.22, 3.02, 3.26], "I2–Mo(l)": [2.76, 3.11], "I3–Mo(l)": [2.95, 3.01, 3.04, 3.1], "I4–Mo(l)": [2.77, 3.06], "I5–Mo(l)": [2.92, 2.96, 3.04]}, "own_bonds_Å": {"Mo1–I2": 3.27, "Mo1–I3": 3.23, "Mo1–I4": 2.8, "Mo1–I5": 2.85}, "bader_charge_e": -1.3, "bader_charges_e": {"Mo1": 0.44, "I2": -0.44, "I3": -0.43, "I4": -0.42, "I5": -0.45}, "work_function_eV": {"the_layer_alone": 4.26, "with_it": 4.24}, "wavenumbers_cm-1": "50i 40i 27 32 41 49 67 69 94 97 101 112 119 180 216", "structure_Å": "Mo1 0.00 0.00 4.05; I2 -1.98 2.50 4.78; I3 1.89 -2.61 4.19; I4 2.27 1.25 5.12; I5 -2.29 -1.65 4.44; Mo(l) 0.09 0.33 1.86; Mo(l) -0.55 2.77 2.43; Mo(l) 2.58 -0.30 2.50; Mo(l) -3.08 3.56 2.07; Mo(l) -0.57 -3.30 2.54; Mo(l) 4.00 -2.97 2.08; Mo(l) 1.16 -2.16 1.21; Mo(l) 2.59 2.85 2.89; Mo(l) -4.00 -0.44 2.42; Mo(l) -3.17 -3.06 1.99"}}, "notes": ["On the clean face's lowest proposed path DFT found no saddle, as it only falls towards the products, so there is no top to compare.", "Past the top further bonds part, to give MoI2* + 2 I*, so the path doesn't end at the equation's products."], "doubts": ["Some of these results are doubtful; see the notes after them."], "notes_on_the_results": {"doubts": ["MoI4* moves distant atoms of the slab or the layer by up to 0.95 Å, so its energy may include a change of the face itself.", "In rev-vdW-DF2 4 of 5 starts of MoI4* didn't stay as they were. The lowest of those became MoI2* + 2 I*, 2.51 eV below the given state, which may be short-lived.", "On PET-MAD 107 of 112 starts of MoI4* broke up, so it may split as it lands. Its state is only the lowest that stayed whole.", "I* moves distant atoms of the slab or the layer by up to 0.92 Å, so its energy may include a change of the face itself.", "The top moves distant atoms of the slab or the layer by up to 1.22 Å, so its energy may include a change of the face itself."]}, "run_times": ["a search for a fragment's layers with the learned potential PET-MAD (112 atoms): 2,851 s on 16 vCPUs (AMD EPYC).", "anneals by molecular dynamics, and relaxations with a learned potential, and not DFT (108 atoms): 99 s on one shared H100.", "relaxations with a learned potential, and not DFT (108 atoms): 1 s on one shared H100.", "rev-vdW-DF2 relaxation of a slab in our DFT code, 5 runs (108 atoms): 120 to 332 s each on 16 vCPUs (AMD EPYC, Intel Xeon).", "rev-vdW-DF2 single point on a slab in our DFT code, with a search for lower electronic states, 4 runs (108 to 113 atoms): 69 to 574 s each on 16 vCPUs (AMD EPYC, Intel Xeon).", "a search for a fragment's poses with the learned potential PET-MAD (113 atoms): 2,438 s on 16 vCPUs (AMD EPYC).", "a search for a step's saddles with the learned potential PET-MAD (113 atoms): 1,666 s on 16 vCPUs (AMD EPYC).", "rev-vdW-DF2 search for a saddle and its ends in our DFT code, with the learned potential PET-MAD choosing the steps (113 atoms): 9,302 s on 16 vCPUs (Intel Xeon).", "r²SCAN+rVV10 single point on a slab in our DFT code, with a search for lower electronic states, 2 runs (108 to 113 atoms): 190 to 256 s each on 16 vCPUs (AMD EPYC).", "optB88-vdW single point on a slab in our DFT code, with a search for lower electronic states, 2 runs (108 to 113 atoms): 99 to 135 s each on 16 vCPUs (AMD EPYC, Intel Xeon).", "RPBE single point on a slab in our DFT code, with a search for lower electronic states, 2 runs (108 to 113 atoms): 69 to 173 s each on 16 vCPUs (AMD EPYC, Intel Xeon).", "rev-vdW-DF2 force constants of an adsorbate by finite differences in our DFT code (113 atoms): 435 s on 16 vCPUs (AMD EPYC)."]}